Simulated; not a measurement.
{"series": "On β-ZrF₄(100) with one added ZrF₄ unit, one Zr atom takes one NMe₂ after another", "what_changes": "their number", "about": "These values are gathered from the members' own records, and the series may have further members that aren't given here. A pair of members is compared in the methods that have both. The methods disagree on it if two put it in opposite orders, each by more than any stated margin, and it's otherwise too close to tell if one is within that margin. Signs are counted likewise. A percentage is null where the mean size is within the margin. Agreement between methods doesn't show that they're right.", "quantities": [{"quantity": "the energy to take up the last ligand from its acid, in eV", "methods_and_checks": ["A model of a step in thermal atomic layer etching. Materials and reagents are varied systematically, so this pair needn't be a known or workable etch. Each value is the energy of its equation's right side less the left, so a large positive one is a very unfavourable step. What isn't in square brackets is a gas. Each gas is the one written molecule, though some would condense or form dimers, as those of Al and Ga do strongly. Plane-wave PAW DFT, with no zero-point terms. Learned potentials proposed the structures, r²SCAN+rVV10 converged them, and any other method is a single point on those. RPBE has no dispersion term, so can put a state that dispersion binds, as it does a large adsorbed molecule, far too high. This sort missed our check against the temperatures at which chlorosilanes and TiCl₄ begin to etch fluoride powders, which tests only an order. Over 17 cases, the energy of an atom's whole removal from one flat face in r²SCAN+rVV10 put 28 of 38 like pairs (74%) in the measured order, where the mark was 75% and chance gives 50%. Those cases rest on seven slabs, and no other ligand or sort of surface was tested. With two or more ligands on the atom, one search alone can miss a far lower form. "], "members": [{"member": "1", "note": "[surface] + HNMe₂ → [Zr with 1 NMe₂] + HF. It starts from a rebuilt surface, 0.06 eV below the prepared one in r²SCAN+rVV10, in which the Zr atom has 6 F as neighbours. HSE06-D3(BJ), rev-vdW-DF2 and above all RPBE put the prepared surface below the rebuilt one, which shifts their values wherever only one side is rebuilt. With 1 NMe₂, the Zr atom has moved 2.2 Å from its place in the rebuilt surface. NMe₂ is dimethylamide.", "r²SCAN+rVV10": 0.55, "ωB97M-V": 0.64}, {"member": "2", "note": "[Zr with 1 NMe₂] + HNMe₂ → [Zr with 2 NMe₂] + HF. It starts from a rebuilt surface, 0.06 eV below the prepared one in r²SCAN+rVV10, in which the Zr atom has 6 F as neighbours. HSE06-D3(BJ), rev-vdW-DF2 and above all RPBE put the prepared surface below the rebuilt one, which shifts their values wherever only one side is rebuilt. With 1 NMe₂, the Zr atom has moved 2.2 Å from its place in the rebuilt surface. With 2 NMe₂, the Zr atom has moved 2.1 Å from its place in the rebuilt surface. NMe₂ is dimethylamide.", "r²SCAN+rVV10": 0.69, "HSE06-D3(BJ)": 0.63, "rev-vdW-DF2": 0.66, "RPBE": 1.25, "ωB97M-V": 0.68}, {"member": "3", "note": "[Zr with 2 NMe₂] + HNMe₂ → [Zr with 3 NMe₂] + HF. It starts from a rebuilt surface, 0.06 eV below the prepared one in r²SCAN+rVV10, in which the Zr atom has 6 F as neighbours. HSE06-D3(BJ), rev-vdW-DF2 and above all RPBE put the prepared surface below the rebuilt one, which shifts their values wherever only one side is rebuilt. With 2 NMe₂, the Zr atom has moved 2.1 Å from its place in the rebuilt surface. With 3 NMe₂, the Zr atom has moved 2.3 Å from its place in the rebuilt surface, and is already partly removed. NMe₂ is dimethylamide.", "r²SCAN+rVV10": 1.07, "HSE06-D3(BJ)": 0.98, "rev-vdW-DF2": 1.04, "RPBE": 1.46}, {"member": "4", "note": "[Zr with 3 NMe₂] + HNMe₂ → [Zr with 4 NMe₂] + HF. It starts from a rebuilt surface, 0.06 eV below the prepared one in r²SCAN+rVV10, in which the Zr atom has 6 F as neighbours. HSE06-D3(BJ), rev-vdW-DF2 and above all RPBE put the prepared surface below the rebuilt one, which shifts their values wherever only one side is rebuilt. With 3 NMe₂, the Zr atom has moved 2.3 Å from its place in the rebuilt surface, and is already partly removed. With 4 NMe₂, the Zr atom has moved 2.8 Å from its place in the rebuilt surface, and is already partly removed. NMe₂ is dimethylamide.", "r²SCAN+rVV10": 1.46, "HSE06-D3(BJ)": 1.35, "rev-vdW-DF2": 1.41, "RPBE": 1.97}]}, {"quantity": "the energy for the atom to leave with its ligands, in eV", "methods_and_checks": ["A model of a step in thermal atomic layer etching. Materials and reagents are varied systematically, so this pair needn't be a known or workable etch. Each value is the energy of its equation's right side less the left, so a large positive one is a very unfavourable step. What isn't in square brackets is a gas. Each gas is the one written molecule, though some would condense or form dimers, as those of Al and Ga do strongly. Plane-wave PAW DFT, with no zero-point terms. Learned potentials proposed the structures, r²SCAN+rVV10 converged them, and any other method is a single point on those. RPBE has no dispersion term, so can put a state that dispersion binds, as it does a large adsorbed molecule, far too high. This sort missed our check against the temperatures at which chlorosilanes and TiCl₄ begin to etch fluoride powders, which tests only an order. Over 17 cases, the energy of an atom's whole removal from one flat face in r²SCAN+rVV10 put 28 of 38 like pairs (74%) in the measured order, where the mark was 75% and chance gives 50%. Those cases rest on seven slabs, and no other ligand or sort of surface was tested. With two or more ligands on the atom, one search alone can miss a far lower form. "], "members": [{"member": "1", "note": "[Zr with 1 NMe₂] → [vacancy] + ZrF₃(NMe₂). It starts from a rebuilt surface, 0.06 eV below the prepared one in r²SCAN+rVV10, in which the Zr atom has 6 F as neighbours. HSE06-D3(BJ), rev-vdW-DF2 and above all RPBE put the prepared surface below the rebuilt one, which shifts their values wherever only one side is rebuilt. With 1 NMe₂, the Zr atom has moved 2.2 Å from its place in the rebuilt surface.", "r²SCAN+rVV10": 2.68, "HSE06-D3(BJ)": 2.33, "rev-vdW-DF2": 1.97, "RPBE": 0.11, "ωB97M-V": 2.62}, {"member": "2", "note": "[Zr with 2 NMe₂] → [vacancy] + ZrF₂(NMe₂)₂. It starts from a rebuilt surface, 0.06 eV below the prepared one in r²SCAN+rVV10, in which the Zr atom has 6 F as neighbours. HSE06-D3(BJ), rev-vdW-DF2 and above all RPBE put the prepared surface below the rebuilt one, which shifts their values wherever only one side is rebuilt. With 2 NMe₂, the Zr atom has moved 2.1 Å from its place in the rebuilt surface.", "r²SCAN+rVV10": 3.18, "HSE06-D3(BJ)": 2.82, "rev-vdW-DF2": 2.44, "RPBE": 0.15, "ωB97M-V": 3.14}, {"member": "3", "note": "[Zr with 3 NMe₂] → [vacancy] + ZrF(NMe₂)₃. It starts from a rebuilt surface, 0.06 eV below the prepared one in r²SCAN+rVV10, in which the Zr atom has 6 F as neighbours. HSE06-D3(BJ), rev-vdW-DF2 and above all RPBE put the prepared surface below the rebuilt one, which shifts their values wherever only one side is rebuilt. With 3 NMe₂, the Zr atom has moved 2.3 Å from its place in the rebuilt surface, and is already partly removed.", "r²SCAN+rVV10": 3.34, "HSE06-D3(BJ)": 3.01, "rev-vdW-DF2": 2.58, "RPBE": 0.05}, {"member": "4", "note": "[Zr with 4 NMe₂] → [vacancy] + Zr(NMe₂)₄. It starts from a rebuilt surface, 0.06 eV below the prepared one in r²SCAN+rVV10, in which the Zr atom has 6 F as neighbours. HSE06-D3(BJ), rev-vdW-DF2 and above all RPBE put the prepared surface below the rebuilt one, which shifts their values wherever only one side is rebuilt. With 4 NMe₂, the Zr atom has moved 2.8 Å from its place in the rebuilt surface, and is already partly removed.", "r²SCAN+rVV10": 3.25, "HSE06-D3(BJ)": 2.94, "rev-vdW-DF2": 2.47, "RPBE": -0.43, "ωB97M-V": 3.24}], "agreement": {"margin": 0.03, "all methods but RPBE": {"on_each_member's_sign": {"agree": 4, "disagree": 0}, "on_each_pair's_order": {"agree": 5, "disagree": 0, "too_close_to_tell": 1}}, "all methods": {"on_each_member's_sign": {"agree": 3, "disagree": 1}, "on_each_pair's_order": {"agree": 2, "disagree": 4}}, "HSE06-D3(BJ) against r²SCAN+rVV10": {"on_each_member's_sign": {"agree": 4, "disagree": 0}, "on_each_pair's_order": {"agree": 6, "disagree": 0}, "mean_difference": -0.338, "mean_absolute_difference_as_percent_of_the_mean_size": 10.8, "mean_absolute_difference_in_changes_between_members_as_percent_of_their_mean_size": 8.3}, "rev-vdW-DF2 against r²SCAN+rVV10": {"on_each_member's_sign": {"agree": 4, "disagree": 0}, "on_each_pair's_order": {"agree": 5, "disagree": 0, "too_close_to_tell": 1}, "mean_difference": -0.748, "mean_absolute_difference_as_percent_of_the_mean_size": 24.0, "mean_absolute_difference_in_changes_between_members_as_percent_of_their_mean_size": 11.2}, "ωB97M-V against r²SCAN+rVV10": {"on_each_member's_sign": {"agree": 3, "disagree": 0}, "on_each_pair's_order": {"agree": 3, "disagree": 0}, "mean_difference": -0.0367, "mean_absolute_difference_as_percent_of_the_mean_size": 1.2, "mean_absolute_difference_in_changes_between_members_as_percent_of_their_mean_size": 8.8}, "RPBE against r²SCAN+rVV10": {"on_each_member's_sign": {"agree": 3, "disagree": 1}, "on_each_pair's_order": {"agree": 2, "disagree": 4}, "mean_difference": -3.14, "mean_absolute_difference_as_percent_of_the_mean_size": 101.0, "mean_absolute_difference_in_changes_between_members_as_percent_of_their_mean_size": 175.1}}}, {"quantity": "the energy of the whole removal from this site, in eV", "methods_and_checks": ["A model of a step in thermal atomic layer etching. Materials and reagents are varied systematically, so this pair needn't be a known or workable etch. Each value is the energy of its equation's right side less the left, so a large positive one is a very unfavourable step. What isn't in square brackets is a gas. Each gas is the one written molecule, though some would condense or form dimers, as those of Al and Ga do strongly. Plane-wave PAW DFT, with no zero-point terms. Learned potentials proposed the structures, r²SCAN+rVV10 converged them, and any other method is a single point on those. RPBE has no dispersion term, so can put a state that dispersion binds, as it does a large adsorbed molecule, far too high. This sort missed our check against the temperatures at which chlorosilanes and TiCl₄ begin to etch fluoride powders, which tests only an order. Over 17 cases, the energy of an atom's whole removal from one flat face in r²SCAN+rVV10 put 28 of 38 like pairs (74%) in the measured order, where the mark was 75% and chance gives 50%. Those cases rest on seven slabs, and no other ligand or sort of surface was tested. With two or more ligands on the atom, one search alone can miss a far lower form. "], "members": [{"member": "1", "note": "[surface] + HNMe₂ → [vacancy] + ZrF₃(NMe₂) + HF. It starts from a rebuilt surface, 0.06 eV below the prepared one in r²SCAN+rVV10, in which the Zr atom has 6 F as neighbours. HSE06-D3(BJ), rev-vdW-DF2 and above all RPBE put the prepared surface below the rebuilt one, which shifts their values wherever only one side is rebuilt.", "r²SCAN+rVV10": 3.23, "HSE06-D3(BJ)": 2.6, "rev-vdW-DF2": 2.3, "ωB97M-V": 3.26}, {"member": "2", "note": "[surface] + 2 HNMe₂ → [vacancy] + ZrF₂(NMe₂)₂ + 2 HF. It starts from a rebuilt surface, 0.06 eV below the prepared one in r²SCAN+rVV10, in which the Zr atom has 6 F as neighbours. HSE06-D3(BJ), rev-vdW-DF2 and above all RPBE put the prepared surface below the rebuilt one, which shifts their values wherever only one side is rebuilt.", "r²SCAN+rVV10": 4.42, "HSE06-D3(BJ)": 3.72, "rev-vdW-DF2": 3.43}, {"member": "3", "note": "[surface] + 3 HNMe₂ → [vacancy] + ZrF(NMe₂)₃ + 3 HF. It starts from a rebuilt surface, 0.06 eV below the prepared one in r²SCAN+rVV10, in which the Zr atom has 6 F as neighbours. HSE06-D3(BJ), rev-vdW-DF2 and above all RPBE put the prepared surface below the rebuilt one, which shifts their values wherever only one side is rebuilt.", "r²SCAN+rVV10": 5.64, "HSE06-D3(BJ)": 4.89, "rev-vdW-DF2": 4.61, "ωB97M-V": 5.7}, {"member": "4", "note": "[surface] + 4 HNMe₂ → [vacancy] + Zr(NMe₂)₄ + 4 HF. It starts from a rebuilt surface, 0.06 eV below the prepared one in r²SCAN+rVV10, in which the Zr atom has 6 F as neighbours. HSE06-D3(BJ), rev-vdW-DF2 and above all RPBE put the prepared surface below the rebuilt one, which shifts their values wherever only one side is rebuilt.", "r²SCAN+rVV10": 7.02, "HSE06-D3(BJ)": 6.17, "rev-vdW-DF2": 5.92, "ωB97M-V": 7.04}]}, {"quantity": "the energy of the whole removal from the bulk crystal, in eV", "methods_and_checks": ["A model of a step in thermal atomic layer etching. Materials and reagents are varied systematically, so this pair needn't be a known or workable etch. Each value is the energy of its equation's right side less the left, so a large positive one is a very unfavourable step. What isn't in square brackets is a gas. Each gas is the one written molecule, though some would condense or form dimers, as those of Al and Ga do strongly. Plane-wave PAW DFT, with no zero-point terms. Learned potentials proposed the structures, r²SCAN+rVV10 converged them, and any other method is a single point on those. RPBE has no dispersion term, so can put a state that dispersion binds, as it does a large adsorbed molecule, far too high. This sort missed our check against the temperatures at which chlorosilanes and TiCl₄ begin to etch fluoride powders, which tests only an order. Over 17 cases, the energy of an atom's whole removal from one flat face in r²SCAN+rVV10 put 28 of 38 like pairs (74%) in the measured order, where the mark was 75% and chance gives 50%. Those cases rest on seven slabs, and no other ligand or sort of surface was tested. With two or more ligands on the atom, one search alone can miss a far lower form. "], "members": [{"member": "1", "note": "[Zr's share of the crystal] + HNMe₂ → ZrF₃(NMe₂) + HF.", "r²SCAN+rVV10": 3.72, "HSE06-D3(BJ)": 3.35, "RPBE": 1.57, "ωB97M-V": 3.77}, {"member": "2", "note": "[Zr's share of the crystal] + 2 HNMe₂ → ZrF₂(NMe₂)₂ + 2 HF.", "r²SCAN+rVV10": 4.91, "HSE06-D3(BJ)": 4.47, "rev-vdW-DF2": 4.11, "RPBE": 2.86, "ωB97M-V": 4.97}, {"member": "3", "note": "[Zr's share of the crystal] + 3 HNMe₂ → ZrF(NMe₂)₃ + 3 HF.", "r²SCAN+rVV10": 6.14, "HSE06-D3(BJ)": 5.64, "rev-vdW-DF2": 5.29, "RPBE": 4.22, "ωB97M-V": 6.2}, {"member": "4", "note": "[Zr's share of the crystal] + 4 HNMe₂ → Zr(NMe₂)₄ + 4 HF.", "r²SCAN+rVV10": 7.51, "HSE06-D3(BJ)": 6.92, "rev-vdW-DF2": 6.59, "RPBE": 5.71, "ωB97M-V": 7.55}]}, {"quantity": "the energy to take up the last ligand from another reagent, in eV", "methods_and_checks": ["A model of a step in thermal atomic layer etching. Materials and reagents are varied systematically, so this pair needn't be a known or workable etch. Each value is the energy of its equation's right side less the left, so a large positive one is a very unfavourable step. What isn't in square brackets is a gas. Each gas is the one written molecule, though some would condense or form dimers, as those of Al and Ga do strongly. Plane-wave PAW DFT, with no zero-point terms. Learned potentials proposed the structures, r²SCAN+rVV10 converged them, and any other method is a single point on those. RPBE has no dispersion term, so can put a state that dispersion binds, as it does a large adsorbed molecule, far too high. This sort missed our check against the temperatures at which chlorosilanes and TiCl₄ begin to etch fluoride powders, which tests only an order. Over 17 cases, the energy of an atom's whole removal from one flat face in r²SCAN+rVV10 put 28 of 38 like pairs (74%) in the measured order, where the mark was 75% and chance gives 50%. Those cases rest on seven slabs, and no other ligand or sort of surface was tested. With two or more ligands on the atom, one search alone can miss a far lower form. "], "members": [{"member": "1", "note": "[surface] + Ga(NMe₂)₃ → [Zr with 1 NMe₂] + GaF(NMe₂)₂. It starts from a rebuilt surface, 0.06 eV below the prepared one in r²SCAN+rVV10, in which the Zr atom has 6 F as neighbours. HSE06-D3(BJ), rev-vdW-DF2 and above all RPBE put the prepared surface below the rebuilt one, which shifts their values wherever only one side is rebuilt. With 1 NMe₂, the Zr atom has moved 2.2 Å from its place in the rebuilt surface.", "r²SCAN+rVV10": -0.19, "RPBE": -0.7, "ωB97M-V": -0.06}, {"member": "2", "note": "[Zr with 1 NMe₂] + Ga(NMe₂)₃ → [Zr with 2 NMe₂] + GaF(NMe₂)₂. It starts from a rebuilt surface, 0.06 eV below the prepared one in r²SCAN+rVV10, in which the Zr atom has 6 F as neighbours. HSE06-D3(BJ), rev-vdW-DF2 and above all RPBE put the prepared surface below the rebuilt one, which shifts their values wherever only one side is rebuilt. With 1 NMe₂, the Zr atom has moved 2.2 Å from its place in the rebuilt surface. With 2 NMe₂, the Zr atom has moved 2.1 Å from its place in the rebuilt surface.", "r²SCAN+rVV10": -0.05, "HSE06-D3(BJ)": -0.05, "rev-vdW-DF2": -0.03, "RPBE": 0.34, "ωB97M-V": -0.02}, {"member": "3", "note": "[Zr with 2 NMe₂] + Ga(NMe₂)₃ → [Zr with 3 NMe₂] + GaF(NMe₂)₂. It starts from a rebuilt surface, 0.06 eV below the prepared one in r²SCAN+rVV10, in which the Zr atom has 6 F as neighbours. HSE06-D3(BJ), rev-vdW-DF2 and above all RPBE put the prepared surface below the rebuilt one, which shifts their values wherever only one side is rebuilt. With 2 NMe₂, the Zr atom has moved 2.1 Å from its place in the rebuilt surface. With 3 NMe₂, the Zr atom has moved 2.3 Å from its place in the rebuilt surface, and is already partly removed.", "HSE06-D3(BJ)": 0.3, "rev-vdW-DF2": 0.35, "RPBE": 0.55}, {"member": "4", "note": "[Zr with 3 NMe₂] + Ga(NMe₂)₃ → [Zr with 4 NMe₂] + GaF(NMe₂)₂. It starts from a rebuilt surface, 0.06 eV below the prepared one in r²SCAN+rVV10, in which the Zr atom has 6 F as neighbours. HSE06-D3(BJ), rev-vdW-DF2 and above all RPBE put the prepared surface below the rebuilt one, which shifts their values wherever only one side is rebuilt. With 3 NMe₂, the Zr atom has moved 2.3 Å from its place in the rebuilt surface, and is already partly removed. With 4 NMe₂, the Zr atom has moved 2.8 Å from its place in the rebuilt surface, and is already partly removed.", "r²SCAN+rVV10": 0.73, "HSE06-D3(BJ)": 0.66, "rev-vdW-DF2": 0.72, "RPBE": 1.06}]}, {"quantity": "the energy of the whole removal from this site by that reagent, in eV", "methods_and_checks": ["A model of a step in thermal atomic layer etching. Materials and reagents are varied systematically, so this pair needn't be a known or workable etch. Each value is the energy of its equation's right side less the left, so a large positive one is a very unfavourable step. What isn't in square brackets is a gas. Each gas is the one written molecule, though some would condense or form dimers, as those of Al and Ga do strongly. Plane-wave PAW DFT, with no zero-point terms. Learned potentials proposed the structures, r²SCAN+rVV10 converged them, and any other method is a single point on those. RPBE has no dispersion term, so can put a state that dispersion binds, as it does a large adsorbed molecule, far too high. This sort missed our check against the temperatures at which chlorosilanes and TiCl₄ begin to etch fluoride powders, which tests only an order. Over 17 cases, the energy of an atom's whole removal from one flat face in r²SCAN+rVV10 put 28 of 38 like pairs (74%) in the measured order, where the mark was 75% and chance gives 50%. Those cases rest on seven slabs, and no other ligand or sort of surface was tested. With two or more ligands on the atom, one search alone can miss a far lower form. "], "members": [{"member": "1", "note": "[surface] + Ga(NMe₂)₃ → [vacancy] + ZrF₃(NMe₂) + GaF(NMe₂)₂. It starts from a rebuilt surface, 0.06 eV below the prepared one in r²SCAN+rVV10, in which the Zr atom has 6 F as neighbours. HSE06-D3(BJ), rev-vdW-DF2 and above all RPBE put the prepared surface below the rebuilt one, which shifts their values wherever only one side is rebuilt.", "r²SCAN+rVV10": 2.49, "HSE06-D3(BJ)": 1.92, "rev-vdW-DF2": 1.6, "ωB97M-V": 2.56}, {"member": "2", "note": "[surface] + 2 Ga(NMe₂)₃ → [vacancy] + ZrF₂(NMe₂)₂ + 2 GaF(NMe₂)₂. It starts from a rebuilt surface, 0.06 eV below the prepared one in r²SCAN+rVV10, in which the Zr atom has 6 F as neighbours. HSE06-D3(BJ), rev-vdW-DF2 and above all RPBE put the prepared surface below the rebuilt one, which shifts their values wherever only one side is rebuilt.", "r²SCAN+rVV10": 2.94, "HSE06-D3(BJ)": 2.36, "rev-vdW-DF2": 2.05, "ωB97M-V": 3.07}, {"member": "3", "note": "[surface] + 3 Ga(NMe₂)₃ → [vacancy] + ZrF(NMe₂)₃ + 3 GaF(NMe₂)₂. It starts from a rebuilt surface, 0.06 eV below the prepared one in r²SCAN+rVV10, in which the Zr atom has 6 F as neighbours. HSE06-D3(BJ), rev-vdW-DF2 and above all RPBE put the prepared surface below the rebuilt one, which shifts their values wherever only one side is rebuilt.", "r²SCAN+rVV10": 3.44, "HSE06-D3(BJ)": 2.84, "rev-vdW-DF2": 2.54, "ωB97M-V": 3.6}, {"member": "4", "note": "[surface] + 4 Ga(NMe₂)₃ → [vacancy] + Zr(NMe₂)₄ + 4 GaF(NMe₂)₂. It starts from a rebuilt surface, 0.06 eV below the prepared one in r²SCAN+rVV10, in which the Zr atom has 6 F as neighbours. HSE06-D3(BJ), rev-vdW-DF2 and above all RPBE put the prepared surface below the rebuilt one, which shifts their values wherever only one side is rebuilt.", "r²SCAN+rVV10": 4.07, "HSE06-D3(BJ)": 3.43, "rev-vdW-DF2": 3.15, "ωB97M-V": 4.25}]}]}